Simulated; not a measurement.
{"formula": "RbBrCl4", "space_group": "P-1", "property": "band gap", "method": {"name": "HSE06, without phonons or spin–orbit coupling, but for the values that name the coupling", "program": "dft", "known_error": "In our tests on 150 semiconductors to which it gave 1 to 4 eV, HSE06 missed the measured gap by 0.3 eV on average, and was up to about 1 eV too narrow in ionic ones."}, "notes": ["Coordinates of k are in the reciprocal axes of the conventional cell."], "caution": "The crystal's structure or ground state is in some doubt; see the notes after the results.", "values": {"band_gap_eV": 3.06, "gap_type": "direct", "valence_top_at": "zone-boundary point k = (0.5, 0.5, 0.5)", "conduction_bottom_at": "zone-boundary point k = (0.5, 0.5, 0.5)", "least_direct_gap_eV": 3.06, "band_gap_with_spin_orbit_eV": 3.03}, "structure": {"cell": {"a": 5.731, "b": 7.871, "c": 9.378, "alpha": 62.98, "beta": 80.16, "gamma": 87.53}, "sites": [["Rb", "2i", 0.1906, 0.4426, 0.2244], ["Br", "2i", 0.2874, 0.0186, 0.8635], ["Cl", "2i", -0.0458, 0.187, 0.6725], ["Cl", "2i", 0.2872, 0.6458, 0.4778], ["Cl", "2i", 0.2882, 0.7388, 0.8227], ["Cl", "2i", 0.2896, 0.3003, 0.8997]], "relaxed_in": "r²SCAN+rVV10", "starting_structure": "a calculated one from the Alexandria database"}, "ground_state": {"method": "r²SCAN+rVV10", "program": "dft", "energy_above_hull_meV_per_atom": 22, "band_gap_eV": 2.15, "magnetic_order": "none"}, "notes_on_the_results": {"notes": ["The gap with spin–orbit coupling is HSE06's, less the 0.03 eV that the coupling takes from the gap in r²SCAN on this structure.", "The remaining notes are on the crystal's structure and ground state.", "The crystal's relaxation moved far from the starting structure."]}, "run_times": {"this_property": ["HSE06 single point with band energies (12 atoms, 30 k-points, bands at 9 k-points): 28 s on 16 vCPUs (Intel Xeon).", "r²SCAN single point (12 atoms, 30 k-points): 13 s on 4 vCPUs (Intel Xeon).", "r²SCAN single point (12 atoms, 112 k-points): 5 s on 16 vCPUs (AMD EPYC).", "r²SCAN single point with band energies, 2 runs (12 atoms, 30 k-points): 5 s (bands at 38 k-points) and 11 s (bands at 114 k-points) on 16 vCPUs.", "r²SCAN+SOC single point with band energies (12 atoms, 30 k-points, with a search for the band edges over many further k-points): 16 s on 16 vCPUs (Intel Xeon).", "Together these used 18 vCPU-minutes.", "Of these, the runs added for a study of the band edges with spin–orbit coupling (methods run: r²SCAN, r²SCAN+SOC) used 11 vCPU-minutes.", "A calculation may also rest on runs that weren't added for it."]}}